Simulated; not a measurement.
{"formula": "HfTi2Al3", "space_group": "Cmmm", "property": "relaxed structure and formation energy", "method": {"name": "r²SCAN", "program": "dft", "known_error": "On alloys and other crystals with few anions or none in our tests, it missed measured formation enthalpies by 0.05 eV per atom and volumes by 1.5% on average. Its competing phases and elements may have used any of our builds. Put on one zero, their energies agreed within 0.13 meV per atom in nine of ten, but about one magnetic run in fifty ended in another state."}, "notes": ["A learned potential took the relaxation's first steps, and DFT finished it. No distortion of lower symmetry was looked for, except any that an order of spins or orbitals brings, so the crystal may be unstable against one.", "The values with spin–orbit coupling rest on a further run, with no atom moved and the spins started along c. All the others leave it out.", "The hull is built from a list of measured and predicted phases of these elements, in the same method. Most of those were relaxed by a learned potential and then loosely by DFT, which in a few left the potential's cell as it was.", "In our tests the cohesive energies of 22 transition metals missed by 0.4 eV per atom on average, and a compound carries its elements' errors in proportion.", "The states at the Fermi level are averaged over about 0.1 eV.", "A label such as Al1 counts that element's sites, in the structure's order.", "The formation energy is relative to hcp Hf, ω-Ti (lower in r²SCAN than its usual form) and fcc Al.", "Our list of phases has no other structure of this formula, so none was compared."], "caution": "Some of these results are doubtful; see the notes after them.", "values": {"formation_energy_eV_per_atom": -0.422, "energy_above_hull_meV_per_atom": 38, "cohesive_energy_eV_per_atom": 4.84, "band_gap_eV": 0.0, "states_at_fermi_level_per_eV_per_atom": 0.61, "unenhanced_sommerfeld_coefficient_mJ_per_K2_per_mol_of_atoms": 1.45, "density_g_per_cm3": 5.79, "volume_Å3_per_atom": 16.97, "magnetic_order": "antiferromagnetic", "kind_of_order_is_decided_in_this_method": true, "net_moment_μB_per_formula_unit": 0.0, "formation_energy_with_spin_orbit_eV_per_atom": -0.423, "band_gap_with_spin_orbit_eV": 0.0, "states_at_fermi_level_with_spin_orbit_per_eV_per_atom": 0.62, "dimensions_of_bonding": 3, "is_polar": false, "nearest_neighbours_Å": {"Ti–Ti": 2.78, "Al–Al": 2.83, "Ti–Al": 2.83, "Hf–Al": 2.89}, "neighbours": {"Hf": "8 Al (4 at 2.89 and 4 at 2.91 Å) and 4 Ti at 2.92 Å [cuboctahedron]", "Ti": "2 Ti at 2.78 Å, 8 Al (2 at 2.83, 4 at 2.89 and 2 at 2.93 Å) and 2 Hf at 2.92 Å [cuboctahedron]", "Al1": "4 Al at 2.89 Å, 4 Hf at 2.89 Å and 4 Ti at 2.93 Å [cuboctahedron]", "Al2": "6 Ti (2 at 2.83 and 4 at 2.89 Å), 4 Al (2 at 2.83 and 2 at 2.89 Å) and 2 Hf at 2.91 Å [cuboctahedron]"}, "lowest_mixture_of_other_formulas": [{"formula": "TiAl", "space_group": "P4/mmm", "share_of_atoms": 0.444, "formation_energy_eV_per_atom": -0.444, "structure_is_from": "the Materials Project"}, {"formula": "Hf2Ti2Al3", "space_group": "P6/mmm", "share_of_atoms": 0.389, "formation_energy_eV_per_atom": -0.457, "structure_is_by_analogy": true}, {"formula": "HfAl2", "space_group": "P6_3/mmc", "share_of_atoms": 0.167, "formation_energy_eV_per_atom": -0.512, "structure_is_from": "the Materials Project"}], "energy_above_that_mixture_meV_per_atom": 38}, "structure": {"cell": {"a": 4.064, "b": 12.174, "c": 4.116}, "sites": [["Hf", "2a", 0, 0, 0], ["Ti", "4i", 0, 0.3281, 0], ["Al", "2c", 0.5, 0, 0.5], ["Al", "4j", 0, 0.1689, 0.5]], "relaxed_in": "r²SCAN", "before_relaxation": {"source": "a calculated one from the Alexandria database", "space_group": "Cmmm", "cell": {"a": 4.062, "b": 12.246, "c": 4.119}, "sites": [["Hf", "2a", 0, 0, 0], ["Ti", "4i", 0, 0.3291, 0], ["Al", "2c", 0.5, 0, 0.5], ["Al", "4j", 0, 0.1697, 0.5]]}}, "notes_on_the_results": {"notes": ["DFT often gives a metal weak moments that the real one lacks, so this one's may not be real."]}, "run_times": {"relaxation_and_ground_state": ["The learned potential PET-MAD, first guess at the structure, which DFT may not use (6 atoms): 11 s on 4 vCPUs (Intel Xeon).", "r²SCAN single point, 15 runs: from 6 s (6 atoms, 288 k-points, light settings) to 34 s (6 atoms, 864 k-points, spin-polarised) on 4 vCPUs, summing to 4.4 min.", "r²SCAN single point (12 atoms, 432 k-points, spin-polarised): 19 s on 16 vCPUs (AMD EPYC).", "r²SCAN relaxation, 6 runs: from 8 s (6 atoms, 864 k-points, 4 steps) to 20 s (12 atoms, 196 k-points, spin-polarised, 5 steps) on 16 vCPUs (AMD EPYC), summing to 75 s.", "r²SCAN single point with band energies (12 atoms, 432 k-points, bands at 226 k-points, spin-polarised): 22 s on 16 vCPUs (AMD EPYC).", "r²SCAN single point with density of states (12 atoms, 96 k-points, 768-point k-mesh for the density of states, spin-polarised): 16 s on 16 vCPUs (AMD EPYC).", "r²SCAN+SOC single point with density of states (12 atoms, 96 k-points, 768-point k-mesh for the density of states): 47 s on 16 vCPUs (AMD EPYC).", "Together these used 66 vCPU-minutes."]}}